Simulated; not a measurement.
{"property": "core-level binding energies and their shifts (XPS)", "surface": "β-Si₃N₄(0001) with 6.0 NH₂ and 6.0 NH per nm²", "species": "What this step leaves on the surface.", "step": "Co-reactant's ligand exchange, on β-Si₃N₄(0001) with 6.0 NH₂ and 6.0 NH per nm²: first Hf(NEtMe)₄ binds at N–H and loses NEtMe as HNEtMe; and in this step N₂H₄ replaces the grafted group's NEtMe with NHNH₂, releasing HNEtMe", "equation": "N–Hf(NEtMe)₃* + N₂H₄ → N–Hf(NEtMe)₂(NHNH₂)* + HNEtMe", "notation": "A star marks what is bound to the surface. The atoms before a grafted atom count the surface's hydrogens that its ligands have taken, and it may be bonded to more. NEtMe is ethylmethylamido.", "molecules": ["Hf(NEtMe)₄, tetrakis(ethylmethylamido)hafnium (TEMAH)", "N₂H₄, hydrazine", "HNEtMe, ethylmethylamine"], "structure_from": "r²SCAN+rVV10 in our DFT code relaxed it, after a search with a learned potential. In that functional the step's energy is -0.48 eV, where a negative one is downhill. That doesn't show that the step occurs, and the product may have lower forms.", "series": ["Core levels after a step on several surfaces: first Hf(NEtMe)₄ binds at X–H and loses NEtMe as HNEtMe; and in this step N₂H₄ replaces the grafted group's NEtMe with NHNH₂, releasing HNEtMe, changing the surface", "Core levels after a step on β-Si₃N₄(0001) with 6.0 NH₂ and 6.0 NH per nm²: first M(NEtMe)₄ binds at N–H and loses NEtMe as HNEtMe; and in this step N₂H₄ replaces the grafted group's NEtMe with NHNH₂, releasing HNEtMe, changing the central atom M", "Core levels after a step on β-Si₃N₄(0001) with 6.0 NH₂ and 6.0 NH per nm²: first HfL₄ binds at N–H and loses L as HL; and in this step N₂H₄ replaces the grafted group's L with NHNH₂, releasing HL, changing the ligand L", "Core levels after a step on β-Si₃N₄(0001) with 6.0 NH₂ and 6.0 NH per nm²: first Hf(NEtMe)₄ binds at N–H and loses NEtMe as HNEtMe; and in this step HY replaces the grafted group's NEtMe with Y, releasing HNEtMe, changing the molecule HY"], "slab": "The slab was cut from the bulk crystal, with five atomic planes. Its lowest layers are held at the bulk's places, and their cut bonds are capped with H. Its top was annealed with the learned potential PET-MAD-S 1.6, and r²SCAN+rVV10 then chose among several forms. Here its cell has 45 Si, 73 N, 63 H, Hf and 6 C in all, on 1.50 nm², which makes 0.67 of the added species per nm². The crystal's own narrow channels run straight through the slab, to its held back.", "definition": "A binding energy is the energy that takes one electron out of that atom's core shell, with the other electrons relaxed and the nuclei held, as in the main line of an X-ray photoelectron spectrum (XPS). It counts from the clean face's vacuum level, with the substrate's own lines held where they are on the clean face, as spectra are aligned in practice. A measured spectrum counts from the sample's Fermi level, and so lies several eV lower, so it's the distances between the lines here, the substrate's included, that compare with one. A shift is this line less the other, so that a positive one is a higher binding energy. Its initial-state part is the change in the depth of the shell's Kohn–Sham level without a hole, and its final-state part is the rest, which is negative where the hole is better screened. Satellites, multiplets and vibrations are left out.", "method": "Plane-wave PAW DFT in VASP 6.6.1, in r²SCAN, HSE06 and PBEsol, all on that one structure, with a cutoff of 450 eV, real-space projectors, Gaussian smearing of 0.05 eV, the Γ point, and the Coulomb kernel cut off across the vacuum. The PAW files are Si_GW, N_GW, H, Hf_sv_GW and C. Each energy is the difference of two self-consistent total energies, with and without the hole (ΔSCF). The hole is spherical and has no spin, and the rest of the core is frozen. The runs have no spin. The electron leaves the slab. Our own classical correction turns the thin slab, with a hole in every cell, into a thick solid with one hole. It treats the hole as a charge in a layered dielectric (after Komsa and Pasquarello, Phys. Rev. Lett. 110, 095505, 2013), whose permittivity is the slab's own answer to a field in r²SCAN. With a hole the bands' fillings are held, with few or no empty bands, so VASP's warnings of too few bands and of their order are expected. The energy is minimised until a step gains under 3 meV, or for at most 16 steps (twice, if those still gain over 30), in PBEsol from the ground state's orbitals, and then in each other functional from the last one's. That aims at the state which grows out of the ground state, though where the hole pulls an empty level down, electrons can drift into it. Charges are Bader's, from critic2, and count the hole's own. They're only a rough guide to a shift, since a hole makes its atom's basin swell, and the border between two atoms of one element moves easily. So a species' gain of Bader electrons overstates what the hole draws from the slab, most of all where its atom is bonded to the surface. A bond here is a distance within about 0.4 Å of the sum of two covalent radii.", "scale": "The calculation gives only differences, so each functional is made to match one measured line of each element, which no shift depends on: Hf 4f7/2 at 14.2 eV from the Fermi level in hafnium (as given by the X-Ray Data Booklet), with HSE06 made to match r²SCAN on HfCl4 gas instead; N 1s at 405.52 eV in NH3 gas (as given by Jana and Herbert, 2023); C 1s at 290.84 eV in CH4 gas (as given by Wang and Chong, 2025); Si 2p3/2 at 107.1 eV in SiH4 gas (our estimate from the 107.3 eV that Ozaki et al., 2016 give for Si 2p, which we take for the doublet's centre). ", "known_errors": "Our lab check was on OH, water and small molecules on oxides, half of them on TiO₂. r²SCAN missed 14 measured shifts between two lines of one element in one sample by 0.30 eV on average, or 11% of their mean size (HSE06 by 0.31 eV and PBEsol by 0.29 eV), and by 1.1 at most, and had the right sign in 14 of the 14 of 0.2 eV or more. It missed 4 distances between lines of unlike elements by 0.34 eV on average, or 0.16% (HSE06 by 0.26 eV and PBEsol by 0.53 eV), and by 0.5 at most. That met our own marks. It had no case like this one, with such a species on this sort of substrate, so these values' errors may be larger. A transition metal's own line in a compound is less sure: r²SCAN missed 6 measured shifts of Ti, Cr, Fe and Co between gases by 0.45 eV on average, or 18% (HSE06 by 0.30 eV). The scale of Hf is set in a metallic crystal, and carries over to other materials less well. On such scales r²SCAN's binding energies of gases were off from measurements by -0.1 to +0.1 eV for Sn, -1.2 to -0.3 eV for Ti, -1.1 to -0.3 eV for Cr, +0.3 to +0.4 eV for Fe and +0.2 to +0.9 eV for Co (at most 0.3%), and no other element was tested. A distance between such a line and another element's has that error too, and shifts between like compounds should be surer. On the molecules by which we chose the PAW files, r²SCAN's shifts differed on average from those of all-electron PySCF, whose whole core relaxes, by 0.04 eV for Hf (2%; 3 molecules; 0.25 eV in the final-state part alone), 0.04 eV for N (1%; 8 molecules; 0.02 eV in the final-state part alone), 0.05 eV for C (1%; 10 molecules; 0.03 eV in the final-state part alone) and 0.18 eV for Si (7%; 6 molecules; 0.11 eV in the final-state part alone). In tests on a few insulators and semiconductors, a line moved by 0.03 eV on average and 0.16 at most with the holes twice as far apart, at the same coverage (21 holes, in PBEsol); by 0.03 eV on average and 0.10 at most with a thicker slab (9 holes, in PBEsol); by 0.01 eV on average and 0.08 at most with a finer k-mesh (15 holes, in PBEsol); by 0.03 eV on average and 0.13 at most with a cutoff of 600 eV and exact projectors (9 holes, in r²SCAN). Between our thin slabs of one compound, the distance of the substrate's own lines from each other varies by up to about 0.4 eV (0.7 in SrTiO₃). No shift of a surface species from a free molecule was checked against measurements, and such a one also has the error of the face's vacuum level. The lines are for this coverage, and include the field of the species in the other cells. In three PBEsol tests outside metals, a quarter of the coverage moved a line by 0.14 to 0.37 eV, or 14 to 27% of the species' change to the vacuum level. A line also depends on its structure: bonds 0.02 Å shorter moved one molecule's Hf 4f by 0.22 eV.", "substrate": {"about": "Its own lines are of a hole on one atom near the clean slab's middle, which is only 4 Å under its outermost atoms, moved by their initial-state shifts to the mean of that element's atoms there.", "binding_energy_eV": {"Si 2p3/2": {"r²SCAN": 104.67, "HSE06": 104.68, "PBEsol": 104.55}, "N 1s": {"r²SCAN": 400.42, "HSE06": 400.44, "PBEsol": 400.55}}, "standard_deviation_of_those_atoms'_levels_in_r²SCAN_eV": {"Si": 0.05, "N": 0.1}, "electronic_permittivity_in_the_slab's_middle_in_r²SCAN": 4.1, "change_of_the_vacuum_level_from_the_clean_face's_in_r²SCAN_eV": 0.34}, "lines": [{"line": "Hf 4f7/2", "atom": "Hf1", "which_is": "Hf in C6H19HfN4, bonded to 3 N, and to 2 N of the surface", "atoms_like_it_with_itself": 1, "bond_lengths_ang": {"N": [2.05, 2.06, 2.12], "surface N": [2.11, 2.53]}, "height_over_the_clean_face's_outermost_heavy_atom_ang": 1.5, "binding_energy_eV": {"r²SCAN": 19.17, "HSE06": 19.14, "PBEsol": 18.85}, "shifts": [{"from": "free Hf(NEtMe)4's Hf bonded to 4 N", "eV": {"r²SCAN": -0.96, "HSE06": -0.98, "PBEsol": -1.01}, "initial-state_part_in_r²SCAN_eV": -0.16, "final-state_part_in_r²SCAN_eV": -0.8}], "in_r²SCAN": {"bader_charge_without_and_with_the_hole_e": [2.4, 2.4], "species'_gain_of_bader_electrons_with_the_hole": 0.35, "correction_for_the_hole's_images_already_included_eV": 2.39}}, {"line": "N 1s", "atom": "N2", "which_is": "N in C6H19HfN4, bonded to 2 H and N", "atoms_like_it_with_itself": 1, "bond_lengths_ang": {"H": [1.02, 1.02], "N": [1.43]}, "hydrogen_bonds": ["accepted from N, 1.94 Å from the H"], "height_over_the_clean_face's_outermost_heavy_atom_ang": 1.7, "binding_energy_eV": {"r²SCAN": 403.84, "HSE06": 403.87, "PBEsol": 403.86}, "shifts": [{"from": "the substrate's own line", "eV": {"r²SCAN": 3.42, "HSE06": 3.43, "PBEsol": 3.3}, "initial-state_part_in_r²SCAN_eV": 2.32, "final-state_part_in_r²SCAN_eV": 1.1}, {"from": "free N2H4's N bonded to 2 H and N", "eV": {"r²SCAN": -2.12, "HSE06": -2.13, "PBEsol": -2.15}, "initial-state_part_in_r²SCAN_eV": -0.19, "final-state_part_in_r²SCAN_eV": -1.93}], "in_r²SCAN": {"bader_charge_without_and_with_the_hole_e": [-0.81, -0.92], "species'_gain_of_bader_electrons_with_the_hole": 0.16, "correction_for_the_hole's_images_already_included_eV": 2.38}}, {"line": "C 1s", "atom": "C3", "which_is": "C in C6H19HfN4, bonded to 2 H, N and C", "atoms_like_it_with_itself": 2, "bond_lengths_ang": {"H": [1.1, 1.1], "N": [1.45], "C": [1.53]}, "height_over_the_clean_face's_outermost_heavy_atom_ang": 2.8, "binding_energy_eV": {"r²SCAN": 289.36, "HSE06": 289.38, "PBEsol": 289.39}, "shifts": [{"from": "free Hf(NEtMe)4's C bonded to 2 H, N and C", "eV": {"r²SCAN": -1.46, "HSE06": -1.48, "PBEsol": -1.44}, "initial-state_part_in_r²SCAN_eV": -0.59, "final-state_part_in_r²SCAN_eV": -0.87}], "in_r²SCAN": {"bader_charge_without_and_with_the_hole_e": [0.4, -0.73], "species'_gain_of_bader_electrons_with_the_hole": 0.11, "range_of_the_like_atoms'_initial-state_shifts_from_this_one_eV": [0.0, 0.13], "correction_for_the_hole's_images_already_included_eV": 2.5}}, {"line": "N 1s", "atom": "N4", "which_is": "N in C6H19HfN4, bonded to H, N and Hf", "atoms_like_it_with_itself": 1, "bond_lengths_ang": {"H": [1.02], "N": [1.43], "Hf": [2.12]}, "hydrogen_bonds": ["accepted from N, 2.13 Å from the H"], "height_over_the_clean_face's_outermost_heavy_atom_ang": 2.2, "binding_energy_eV": {"r²SCAN": 402.08, "HSE06": 402.11, "PBEsol": 402.2}, "shifts": [{"from": "the substrate's own line", "eV": {"r²SCAN": 1.66, "HSE06": 1.67, "PBEsol": 1.65}, "initial-state_part_in_r²SCAN_eV": 1.1, "final-state_part_in_r²SCAN_eV": 0.56}, {"from": "free N2H4's N bonded to 2 H and N", "eV": {"r²SCAN": -3.88, "HSE06": -3.88, "PBEsol": -3.81}, "initial-state_part_in_r²SCAN_eV": -1.41, "final-state_part_in_r²SCAN_eV": -2.47}], "in_r²SCAN": {"bader_charge_without_and_with_the_hole_e": [-0.97, -0.9], "species'_gain_of_bader_electrons_with_the_hole": 0.18, "correction_for_the_hole's_images_already_included_eV": 2.41}}, {"line": "N 1s", "atom": "N5", "which_is": "N in C6H19HfN4, bonded to 2 C and Hf", "atoms_like_it_with_itself": 2, "bond_lengths_ang": {"C": [1.44, 1.45], "Hf": [2.05]}, "height_over_the_clean_face's_outermost_heavy_atom_ang": 3.0, "binding_energy_eV": {"r²SCAN": 401.2, "HSE06": 401.23, "PBEsol": 401.43}, "shifts": [{"from": "the substrate's own line", "eV": {"r²SCAN": 0.78, "HSE06": 0.8, "PBEsol": 0.88}, "initial-state_part_in_r²SCAN_eV": 0.48, "final-state_part_in_r²SCAN_eV": 0.3}, {"from": "free Hf(NEtMe)4's N bonded to 2 C and Hf", "eV": {"r²SCAN": -1.55, "HSE06": -1.58, "PBEsol": -1.5}, "initial-state_part_in_r²SCAN_eV": -0.8, "final-state_part_in_r²SCAN_eV": -0.75}], "in_r²SCAN": {"bader_charge_without_and_with_the_hole_e": [-1.26, -1.19], "species'_gain_of_bader_electrons_with_the_hole": 0.16, "range_of_the_like_atoms'_initial-state_shifts_from_this_one_eV": [0.0, 0.28], "correction_for_the_hole's_images_already_included_eV": 2.52}}, {"line": "C 1s", "atom": "C6", "which_is": "C in C6H19HfN4, bonded to 3 H and N", "atoms_like_it_with_itself": 2, "bond_lengths_ang": {"H": [1.09, 1.1, 1.1], "N": [1.44]}, "height_over_the_clean_face's_outermost_heavy_atom_ang": 4.4, "binding_energy_eV": {"r²SCAN": 289.37, "HSE06": 289.36, "PBEsol": 289.37}, "shifts": [{"from": "free Hf(NEtMe)4's C bonded to 3 H and N (the mean of 4 such atoms, at 290.79 eV in r²SCAN, which lie from 290.73 to 290.92)", "eV": {"r²SCAN": -1.42, "HSE06": -1.45, "PBEsol": -1.39}, "initial-state_part_in_r²SCAN_eV": -0.77, "final-state_part_in_r²SCAN_eV": -0.65}], "in_r²SCAN": {"bader_charge_without_and_with_the_hole_e": [0.35, -0.74], "species'_gain_of_bader_electrons_with_the_hole": 0.14, "range_of_the_like_atoms'_initial-state_shifts_from_this_one_eV": [0.0, 0.28], "correction_for_the_hole's_images_already_included_eV": 2.66}}, {"line": "C 1s", "atom": "C7", "which_is": "C in C6H19HfN4, bonded to 3 H and C", "atoms_like_it_with_itself": 2, "bond_lengths_ang": {"H": [1.09, 1.09, 1.09], "C": [1.52]}, "height_over_the_clean_face's_outermost_heavy_atom_ang": 2.2, "binding_energy_eV": {"r²SCAN": 288.62, "HSE06": 288.62, "PBEsol": 288.61}, "shifts": [{"from": "free Hf(NEtMe)4's C bonded to 3 H and C", "eV": {"r²SCAN": -1.48, "HSE06": -1.5, "PBEsol": -1.5}, "initial-state_part_in_r²SCAN_eV": -0.55, "final-state_part_in_r²SCAN_eV": -0.93}], "in_r²SCAN": {"bader_charge_without_and_with_the_hole_e": [0.0, -1.15], "species'_gain_of_bader_electrons_with_the_hole": 0.09, "range_of_the_like_atoms'_initial-state_shifts_from_this_one_eV": [0.0, 0.08], "correction_for_the_hole's_images_already_included_eV": 2.44}}, {"line": "N 1s", "atom": "N8", "which_is": "surface N bonded to 2 H and Si, and to Hf of the species", "atoms_like_it_with_itself": 1, "bond_lengths_ang": {"H": [1.02, 1.03], "Si": [1.75], "species Hf": [2.53]}, "hydrogen_bonds": ["donated to N, 1.94 Å from the H"], "height_over_the_clean_face's_outermost_heavy_atom_ang": 0.2, "binding_energy_eV": {"r²SCAN": 402.21, "HSE06": 402.26, "PBEsol": 402.19}, "shifts": [{"from": "the substrate's own line", "eV": {"r²SCAN": 1.79, "HSE06": 1.82, "PBEsol": 1.64}, "initial-state_part_in_r²SCAN_eV": 1.17, "final-state_part_in_r²SCAN_eV": 0.62}], "in_r²SCAN": {"bader_charge_without_and_with_the_hole_e": [-1.68, -1.46], "correction_for_the_hole's_images_already_included_eV": 2.22}}, {"line": "N 1s", "atom": "N9", "which_is": "surface N bonded to H and Si, and to Hf of the species", "atoms_like_it_with_itself": 1, "bond_lengths_ang": {"H": [1.01], "Si": [1.7], "species Hf": [2.11]}, "hydrogen_bonds": ["accepted from N, 2.26 Å from the H"], "height_over_the_clean_face's_outermost_heavy_atom_ang": 0.1, "binding_energy_eV": {"r²SCAN": 400.32, "HSE06": 400.35, "PBEsol": 400.46}, "shifts": [{"from": "the substrate's own line", "eV": {"r²SCAN": -0.1, "HSE06": -0.09, "PBEsol": -0.1}, "initial-state_part_in_r²SCAN_eV": -0.16, "final-state_part_in_r²SCAN_eV": 0.06}], "in_r²SCAN": {"bader_charge_without_and_with_the_hole_e": [-1.8, -1.47], "correction_for_the_hole's_images_already_included_eV": 2.23}}], "agreement_of_the_functionals": {"shifts_whose_sign_they_agree_on": 11, "shifts_whose_sign_they_disagree_on": 0, "other_shifts_within_0.1_eV_of_zero_in_one_or_more": 1, "their_mean_span": "0.07 eV, or 4% of the shifts' mean size"}, "clean_face's_top_atoms'_binding_energies_in_r²SCAN_eV": ["N bonded to 2 H and Si, 0.0 Å deep: 402.16", "N bonded to H and 2 Si, 1.5 Å deep: 400.95", "N bonded to 3 Si, 1.2 Å deep: 400.59", "N bonded to 3 Si, 2.9 Å deep: 400.64"], "structure": {"about": "In Å, with z along the outward normal. The atoms with lines are numbered, and the rest of the species and the slab's nearest atoms follow.", "cell_ang": [[13.158, 0.0, 0.0], [-6.579, 11.395, 0.0], [0.0, 0.0, 24.0]], "atoms": ["Hf1 0.00 0.00 0.00", "N2 -0.36 3.22 0.23", "C3 -2.59 -1.01 1.29", "N4 -0.67 1.89 0.67", "N5 -1.17 -0.77 1.50", "C6 -0.81 -0.85 2.90", "C7 1.41 -3.02 0.73", "N8 1.40 1.61 -1.35", "N9 -0.79 -1.35 -1.42", "C -2.96 -2.49 1.33", "H -2.66 -2.95 2.28", "H -2.46 -3.03 0.52", "H -4.04 -2.63 1.22", "H -2.88 -0.61 0.31", "H -3.18 -0.46 2.04", "H -1.39 -0.14 3.52", "H 0.25 -0.61 3.03", "H -0.97 -1.85 3.33", "C 2.18 -1.88 1.36", "N 1.78 -0.57 0.87", "C 2.65 0.45 1.40", "H 1.53 -3.02 -0.36", "H 0.35 -2.95 0.96", "H 1.78 -3.98 1.11", "H 2.08 -1.92 2.46", "H 3.26 -2.02 1.17", "H 2.29 1.45 1.15", "H 3.68 0.35 1.01", "H 2.72 0.40 2.50", "H -1.27 1.92 1.49", "H 0.10 3.74 0.98", "H -1.21 3.72 0.01", "H -0.99 -2.32 -1.20", "H 2.40 1.68 -1.22", "H 0.95 2.47 -0.99", "Si -1.40 -0.73 -2.89", "Si 0.95 1.08 -2.96", "H -1.32 5.18 -1.35", "H -2.34 1.93 -0.66", "H 4.28 -1.99 -0.70", "H 1.26 -1.12 -2.35", "H -4.21 -1.62 -1.35", "H -0.19 3.77 -2.21", "H -5.66 -2.09 -0.67", "H 3.11 -0.96 -1.26", "N -0.75 0.89 -2.76", "H 3.14 -3.62 -2.33", "H -3.43 -4.65 -1.35", "N 1.65 -0.47 -3.04", "H -0.04 -4.01 -2.30", "H 2.36 -5.37 -1.38", "N -2.82 2.17 -1.53", "H 0.93 -5.87 -0.67", "N 3.80 -1.66 -1.52", "H -3.44 0.13 -2.30", "N -0.87 6.07 -1.51"]}, "run_times": ["the ground state of a slab in VASP, in PBEsol and then r²SCAN and then HSE06, with its answer to a field (188 atoms): 2,217 s on 16 vCPUs (AMD EPYC).", "a core hole of a slab in VASP, in PBEsol and then r²SCAN and then HSE06, 9 runs (188 atoms): 937 to 2,057 s each on 16 vCPUs (AMD EPYC, Intel Xeon)."]}